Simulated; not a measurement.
{"material": "P6₃/mcm Y₅Si₃(10-10) on C2/m CuAl(11-2)", "family": "joints between two conductors", "design": {"substrate": "CuAl", "film": "Y5Si3", "fit": 1}, "method": "One abrupt interface between two stoichiometric slabs in vacuum, at 0 K, with the film strained to the substrate. Indices are on the axes of each space group's standard setting. Each crystal was relaxed beforehand in r²SCAN+rVV10 in VASP. The learned potential PET-MAD ranked its faces and endings, and with D3 chose the arrangement, and but for magnetic metals and some other magnets set the film's thinning and inner displacements and each slab's far face, which DFT holds as they are. r²SCAN+rVV10 in our DFT code (PAW, 480 eV, dipole correction) relaxed up to 6 Å on each side of the interface, and the same atoms of each slab alone, for up to three pairs of endings. The values are those of the pair with the highest work of separation less the cost of its two cuts, which is the potential's less what the bare slabs gain in DFT.", "check_against_measurements": {"summary": "The works were compared with published values for 30 pairs. The 6 pairs of solid elements, whose values rest on estimated surface energies, were 0.27 J/m² off (root mean square), but the 24 of a metal on a carbide, nitride or boride, mostly measured as liquid drops and then raised by 28% (the median by which the solid metals' calculated surface energies exceed their liquids' measured surface tensions), were 1.3 J/m² too high on average, and their differences hardly beat predicting none (1.15 against 1.26 J/m²). The work functions of 41 faces, nearly all of elements, were 0.31 eV off, and 0.11 eV too low on average. Works between other compounds, and the distance, are unchecked. About a fifth of the library was added after this comparison: most of its magnets, ordered alloys and semimetals, every crystal of over 24 atoms, and those with Pr, Nd or a noble gas.", "properties": {"work of separation": {"bar": "missed, with an error in a change of 1.18 J/m², against a bar of 0.45 and 1.44 for predicting no change", "least_change_taken_as_resolved": "1.45 J/m²"}, "contact potential": {"bar": "missed, with an error in a change of 0.41 eV, against a bar of 0.30 and 0.82 for predicting no change", "least_change_taken_as_resolved": "0.45 eV"}}}, "warnings": ["Nothing tests how far the two crystals would react in time, or whether this interface could be grown. Other faces, endings or oxygen contents can give very different values."], "substrate": {"formula": "CuAl", "space_group": "C2/m", "lattice_lengths_A": [11.932, 4.062, 6.834], "face": "(11-2)", "cells_in_the_ending": 1, "outer_planes_before_relaxing": "Cu, CuAl at 0.6 Å, CuAl₂ at 1.1 Å, CuAl at 1.5 Å", "on_the_relaxed_bare_face": "each element's outermost atom lies at a depth of 0.0 Å for Cu and 0.5 Å for Al", "bare_work_function_eV": 4.39}, "film": {"formula": "Y5Si3", "space_group": "P6_3/mcm", "lattice_lengths_A": [8.437, 8.437, 6.378], "face": "(10-10)", "cells_in_the_ending": 1, "outer_planes_before_relaxing": "Y₂, Y₂ at 0.7 Å, Si₂ at 1.1 Å, Si₂ at 2.6 Å", "on_the_relaxed_bare_face": "each element's outermost atom lies at a depth of 0.0 Å for Y and 0.8 Å for Si", "note": "The lattice lengths are the unstrained crystal's, and the bare levels the strained film's.", "bare_work_function_eV": 3.0}, "fit": "1 cell of Y₅Si₃(10-10) on 1 of CuAl(11-2), with [0001] along [1-10], in 53.8 Å² and 82 atoms; the film is strained by +1.2% and −1.2% in the plane and +0.1% along its normal", "values": {"work_of_separation_J_per_m2": 2.85, "shortest_distance_across_A": 2.4, "contact_potential_eV": -1.39}, "standard_errors": {"work_of_separation_J_per_m2": 0.05, "contact_potential_eV": 0.07, "shortest_distance_across_A": 0.07}, "definitions": {"work_of_separation_J_per_m2": "The energy to part the interface into two relaxed slabs, with the film still strained.", "shortest_distance_across_A": "The shortest distance between an atom of the substrate and one of the film.", "contact_potential_eV": "The film's work function less the substrate's, on the bare faces that join.", "standard_errors": "Rough allowances for tied endings, a field in a slab, charge in r²SCAN's bands or a semimetal's gap on the k-mesh. They aren't statistical, and leave out the method's own error."}, "search": ["the learned potential PET-MAD, with D3's dispersion, relaxed 72 placings of 9 pairs of endings, and has a work of separation of 3.05 J/m² for this one", "CuAl ends, before relaxing and in one cell of its face, in Cu, CuAl at 0.6 Å, CuAl₂ at 1.1 Å, CuAl at 1.5 Å", "Y₅Si₃ ends, before relaxing and in one cell of its face, in Y₂, Y₂ at 0.7 Å, Si₂ at 1.1 Å, Si₂ at 2.6 Å"], "other_endings": ["in the same DFT with CuAl ending in Cu, Cu at 0.6 Å, CuAl at 1.1 Å, CuAl₂ at 1.7 Å, which ranks 0.05 J/m² behind: contact potential −1.25 eV and work of separation 2.94 J/m², with a bare work function of 4.25 eV for CuAl and Si–Cu nearest across (its joined cell's furthest atom, of Cu, moved 0.58 Å)", "in the same DFT with CuAl ending in CuAl, CuAl₂ at 0.6 Å, CuAl at 0.9 Å, CuAl at 1.4 Å, which ranks 0.15 J/m² behind: contact potential −1.40 eV and work of separation 2.69 J/m², with a bare work function of 4.41 eV for CuAl and Si–Cu nearest across (its joined cell's furthest atom, of Al, moved 1.12 Å)", "another pair of endings ties with the first, in this ranking or in the potential's alone, so its values could have come first"], "bonding": "shortest distance across 2.40 Å (Si–Cu, the film's atom first); contacts within 1.17 times their covalent radii and 0.7 Å of both atoms' shortest: Si–Cu 3.7 per nm² at 2.40–2.43 Å, Y–Cu 13.0 per nm² at 2.80–3.50 Å, Y–Al 18.6 per nm² at 2.96–3.40 Å", "structure": {"cell_A": [[6.302, 0.0, 0.0], [0.01, 8.536, 0.0], [0.0, 0.0, 40.32]], "symbols": "Cu Al Al Cu Al Cu Al Al Cu Cu Cu Al Al Cu Al Cu Al Al Cu Cu Cu Al Al Cu Al Cu Al Al Cu Cu Cu Al Al Cu Al Cu Al Al Cu Cu Cu Al Al Cu Al Cu Al Al Cu Cu Y Y Si Si Y Y Y Y Si Si Si Si Y Y Y Y Y Y Si Si Y Y Y Y Si Si Si Si Y Y Y Y", "substrate_atoms": 50, "positions_from_the_learned_potential_A": [[1.86, 1.14, 7.36], [1.26, 7.36, 7.7], [1.71, 3.49, 7.74], [3.21, 5.74, 7.8], [3.76, 8.29, 7.69], [3.95, 2.25, 8.07], [5.29, 4.32, 8.15], [6.08, 1.04, 8.49], [5.33, 6.81, 8.64], [1.04, 5.39, 9.11], [3.12, 4.08, 9.74], [2.36, 1.5, 9.83], [3.1, 6.58, 10.1], [4.49, 0.14, 10.24], [4.89, 2.65, 10.4], [5.31, 5.14, 10.61], [0.38, 7.29, 10.66], [1.13, 3.74, 11.06], [0.33, 1.22, 11.15], [2.39, 8.35, 11.69], [4.43, 6.98, 12.22], [3.64, 4.46, 12.24], [4.41, 0.92, 12.63], [5.76, 3.05, 12.76], [6.2, 5.56, 12.92], [0.32, 8.07, 13.08], [1.67, 1.66, 13.21], [2.45, 6.66, 13.6], [1.67, 4.14, 13.62], [3.69, 2.78, 14.16], [5.75, 1.36, 14.69], [4.97, 7.35, 14.78], [5.71, 3.81, 15.22], [0.79, 5.93, 15.25], [1.19, 8.44, 15.38], [1.64, 2.42, 15.63], [2.97, 4.52, 15.93], [3.76, 1.11, 16.03], [2.95, 7.0, 16.03], [5.04, 5.66, 16.7], [0.74, 4.27, 17.36], [6.25, 1.71, 17.23], [0.92, 6.73, 17.64], [2.07, 0.4, 17.6], [2.44, 2.76, 18.1], [2.73, 5.24, 18.79], [4.26, 7.56, 17.93], [4.83, 3.77, 18.27], [4.3, 1.34, 18.67], [6.28, 8.53, 18.99], [2.25, 4.57, 32.95], [5.3, 1.12, 32.96], [2.21, 1.77, 32.77], [5.34, 3.91, 32.76], [2.21, 8.16, 31.08], [5.36, 6.06, 31.09], [3.78, 2.85, 30.39], [0.63, 2.85, 30.43], [5.36, 0.24, 30.16], [2.21, 5.45, 30.16], [2.2, 1.16, 28.45], [5.37, 4.53, 28.45], [3.79, 7.11, 28.04], [0.63, 7.12, 28.04], [5.35, 1.8, 27.39], [2.21, 3.89, 27.39], [2.2, 0.76, 25.61], [5.36, 4.93, 25.61], [2.21, 6.18, 25.61], [5.36, 8.04, 25.61], [2.11, 3.88, 23.86], [5.35, 1.8, 23.8], [3.81, 6.99, 23.16], [0.65, 7.21, 23.22], [5.57, 4.53, 22.75], [2.18, 1.2, 22.77], [2.1, 5.44, 21.23], [5.26, 0.26, 21.12], [3.73, 3.06, 21.01], [0.53, 2.69, 20.44], [5.56, 5.98, 20.13], [2.39, 8.13, 20.28]], "relaxed_positions_A": [[1.86, 1.14, 7.36], [1.26, 7.36, 7.7], [1.71, 3.49, 7.74], [3.21, 5.74, 7.8], [3.76, 8.29, 7.69], [3.95, 2.25, 8.07], [5.29, 4.32, 8.15], [6.08, 1.04, 8.49], [5.33, 6.81, 8.64], [1.04, 5.39, 9.11], [3.12, 4.08, 9.74], [2.36, 1.5, 9.83], [3.1, 6.58, 10.1], [4.49, 0.14, 10.24], [4.89, 2.65, 10.4], [5.31, 5.14, 10.61], [0.38, 7.29, 10.66], [1.13, 3.74, 11.06], [0.33, 1.22, 11.15], [2.39, 8.35, 11.69], [4.43, 6.98, 12.22], [3.64, 4.46, 12.24], [4.41, 0.92, 12.63], [5.76, 3.05, 12.76], [6.2, 5.56, 12.92], [0.32, 8.07, 13.08], [1.67, 1.66, 13.21], [2.45, 6.66, 13.6], [1.67, 4.14, 13.62], [3.69, 2.78, 14.17], [5.73, 1.37, 14.72], [4.98, 7.35, 14.77], [5.71, 3.81, 15.22], [0.81, 5.9, 15.29], [1.17, 8.43, 15.41], [1.65, 2.42, 15.65], [2.96, 4.54, 16.02], [3.76, 1.07, 16.09], [2.98, 7.03, 15.98], [5.07, 5.69, 16.69], [0.7, 4.23, 17.39], [6.23, 1.73, 17.29], [1.02, 6.66, 17.73], [2.03, 0.38, 17.65], [2.4, 2.74, 18.18], [2.59, 5.14, 19.08], [4.11, 7.41, 18.03], [4.77, 3.82, 18.35], [4.26, 1.31, 18.7], [6.22, 8.47, 19.0], [2.25, 4.54, 33.08], [5.3, 1.09, 33.09], [2.2, 1.74, 32.89], [5.34, 3.88, 32.89], [2.2, 8.13, 31.21], [5.36, 6.03, 31.21], [3.78, 2.81, 30.52], [0.63, 2.81, 30.56], [5.35, 0.21, 30.29], [2.2, 5.42, 30.29], [2.19, 1.13, 28.58], [5.36, 4.5, 28.58], [3.78, 7.08, 28.17], [0.63, 7.09, 28.17], [5.35, 1.77, 27.52], [2.2, 3.86, 27.52], [2.2, 0.73, 25.74], [5.35, 4.9, 25.74], [2.2, 6.15, 25.74], [5.36, 8.01, 25.73], [2.1, 3.85, 23.97], [5.35, 1.76, 23.88], [3.8, 6.99, 23.28], [0.64, 7.15, 23.37], [5.54, 4.5, 22.86], [2.16, 1.15, 22.87], [2.07, 5.42, 21.4], [5.25, 0.21, 21.2], [3.7, 3.04, 21.11], [0.46, 2.66, 20.51], [5.54, 5.97, 20.23], [2.34, 8.12, 20.36]], "largest_force_eV_per_A": 0.035}, "run_times": ["structure search with the learned potential PET-MAD and D3 (82 atoms): 292 s on 16 vCPUs (AMD EPYC).", "r²SCAN+rVV10 relaxation of a slab in our DFT code, 7 runs (32 to 82 atoms): 50 to 217 s each on 16 vCPUs (AMD EPYC, Intel Xeon).", "r²SCAN+rVV10 single point of a slab in our DFT code, 7 runs (32 to 82 atoms): 30 to 304 s each on 16 vCPUs (AMD EPYC, Intel Xeon)."]}